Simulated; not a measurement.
{"formula": "PrNi", "space_group": "Cmcm", "property": "orbital make-up of the electronic states", "method": {"name": "r²SCAN, with Löwdin's projections of the states", "program": "our DFT code", "known_error": "In our tests on 61 crystals, our DFT code and VASP agreed within 0.05 eV on a centre and 1 point on a share nine times in ten, but another choice of orbitals often changes a share by 10 to 60% of itself, and typically moves a centre by 0.1 eV, or by 0.3 for an early metal's d and 0.7 for a metal's p."}, "notes": ["Our DFT code projects the states on free atoms' orbitals, made orthogonal by Löwdin's method, and our own script averages over energy, so counts and shares are approximate.", "A shell's centre is the mean energy of the middle 80% of its filled states, over all its element's atoms, and its marks are the means around their 10% and 90% points. Its count includes its share of the bonds, so a formally empty shell has one too.", "Energies are from the Fermi level, and states are counted down to −12 eV, or −17 for Pr 5d. A shell may have gaps between its marks, so its centre is a mean and needn't be a level. Weight in a distant band can pull a mark far out, and the centre too.", "Densities of states are of both spins, and are converged to about 5%, except beside narrow peaks and in dips. Those at the Fermi level are averaged over about 0.1 eV, so beside a steep edge they take in its tail.", "The rest of the states lies in shells that aren't named, such as most elements' outer s, or in no orbital, as between the atoms. Most metals' empty p shells aren't projected on, so their neighbours' counts and shares take in part of that weight.", "The d shell of Pr is wide enough to take in part of the neighbours' states, so its weight in the filled states and at the Fermi level can be too high.", "The remaining notes are on the crystal's structure and ground state.", "Pr is calculated as trivalent, with its 4f electrons held in the core, so their moment and levels are left out. Its PAW file is pslibrary's, regenerated with an added f projector that was set by agreement with VASP."], "structure": {"cell": {"a": 3.856, "b": 10.713, "c": 4.311}, "sites": [["Pr", "4c", 0, 0.1369, 0.25], ["Ni", "4c", 0, 0.4322, 0.25]], "relaxed_in": "r²SCAN", "starting_structure": "a measured one from the Crystallography Open Database"}, "values": {"filled_shells": {"Pr 5d": {"electrons_per_atom": 2.4, "centre_eV": -1.91, "lower_mark_eV": -3.5, "upper_mark_eV": -0.3}, "Ni 3d": {"electrons_per_atom": 8.9, "centre_eV": -1.73, "lower_mark_eV": -2.5, "upper_mark_eV": -1.0}}, "states_at_the_fermi_level_per_eV_per_atom": 0.77, "mean_states_per_eV_per_atom_in_ranges_from_the_fermi_level": {"−1.5 to 0 eV": 1.61, "−0.3 to 0 eV": 0.84, "0 to 0.3 eV": 0.85, "0 to 1.5 eV": 0.99}, "shares_at_the_fermi_level_percent": {"Pr 5d": 57, "Ni 3d": 24, "the rest": 19}, "states_at_the_fermi_level_per_eV_per_atom_of_its_element": {"Pr 5d": 0.88, "Ni 3d": 0.37}}, "ground_state": {"method": "r²SCAN", "program": "our DFT code", "energy_above_hull_meV_per_atom": 0, "magnetic_order_without_4f_moments": "none"}, "notes_on_the_results": {"notes": ["Within 1.5 eV of the Fermi level the density of states, per eV and atom and averaged over about 0.1 eV, is highest (3.53) at −1.40 eV. It stays above half of that from −2.53 to −0.98 eV. Within 1.5 eV of the Fermi level it is lowest (0.34) at −0.70 eV."]}, "run_times": {"this_property": ["Our DFT code, r²SCAN single point with density of states (4 atoms, 800 k-points, 4,860-point k-mesh for the density of states): 15 s on 16 vCPUs (AMD EPYC)."]}}